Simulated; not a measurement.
{"molecule": "Ru(C4H6)", "what": "How (butadiene)ruthenium ionises, takes up an electron and breaks into ions, in the gas", "formula": "C4H6Ru", "ligands": {"C4H6": "butadiene"}, "about": "Each species is calculated as one molecule in vacuum, in its lowest form found. Molecules are chosen to fill series, and some have never been made.", "series": ["The ions of M(C4H6), in the gas", "The ions of RuL (L neutral), in the gas", "The ions of Ru(C4H6)(CO)ₙ, in the gas", "Ions by the loss of C4H6 from M(C4H6), in the gas", "Ions by the loss of L from RuL (L neutral), in the gas", "Ions by the loss of C4H6 from Ru(C4H6)(CO)ₙ, in the gas"], "method": {"program": "PySCF 2.15.1, with density fitting. Our own code converges most of its orbitals, by direct minimisation, moves the atoms, and does some of its sums in a faster order.", "structures": "Relaxed in ωB97X-D3(BJ) and def2-TZVP (def2-SVP on C and H past 12 atoms), with core potentials beyond Kr, and with diffuse s and p functions for an anion. Differences of its forces gave the harmonic vibrations. Hirshfeld's charges and spins rest on spherical, spin-restricted Hartree–Fock atoms in their ground configurations, with fractional fillings.", "search": "A neutral's shapes, conformers and spins were searched with the learned potential OrbMol-v2, and then with DFT. Each ion was relaxed in its likely spins, first in def2-SVP, from the neutral's structure, from forms that the potential proposed and, with up to 8 atoms, from stretched and bent ones. It's the lowest form that any start reached, even if its bonds changed. Other isomers weren't searched for, and may lie lower.", "energies": "Differences of single points on those structures, with all electrons and scalar relativity (X2C), in x2c-TZVPPall with diffuse s, p and d functions (on H, x2c-TZVPall with a diffuse s). Each electronic state is the lowest found in ωB97X-D3(BJ), and the other methods start from it. Open shells are unrestricted, and so is a singlet where that was found to lower it. The main method is ωB97M-V, whose VV10 term is added after convergence, and B2GP-PLYP is a double hybrid. Each species has the spin that is lowest in ωB97M-V, unless all three other functionals put another lower. PBE0, and r²SCAN more so, tend to spread a hole or an extra electron too widely, which makes such ions too stable. An anion counts only if it holds its electron, in ωB97M-V and at its own structure, since the energy of one that doesn't depends on the basis.", "CCSD(T)": "On BHandHLYP's determinant of the same state, in x2c-QZVPPall with diffuse s to f functions (on H, x2c-TZVPPall with diffuse s and p). The empty orbitals are cut to the natural ones with fillings over about 10⁻⁴, and MP2 adds the rest. The valence is correlated, with the outer core of groups 1 to 12 and the filled d shell of groups 13 and 14. It isn't extrapolated to a complete basis.", "shared_terms": "Every method's value includes the same spin–orbit shift, from two-component X2C with Boettger's screening, in a split-valence basis, with 30% exact and 70% non-collinear Slater exchange, whose spin part is scaled where a transition metal's spin would otherwise change. In tests that scaling itself lowered a state by up to 0.14 eV (2% of an ionisation energy), and which states had it isn't recorded. The shift can also miss much of a degenerate level's lowering, which matters most in small radicals of heavy metals. Adiabatic values and thresholds are for 0 K, with the same unscaled zero-point energies. Vertical ones have none. An affinity is positive where the anion lies below the neutral.", "neutrals_whose_search_was_refined_in_PBE0-D3(BJ)_in_dft": ["Ru(C4H6)", "1,3-C4H6"]}, "checks_against_measurements": ["On 24 measured vertical ionisation energies of transition metals' compounds (d⁰ and d¹⁰ halides and oxides, metallocenes and two carbonyls), ωB97M-V is off by a mean of 0.22 eV (2.3%), which passes the limit of 5% that was set beforehand, as do its trends. It had no case like this one, so this counts as unchecked.", "On 23 measured adiabatic ionisation energies of transition metals' compounds (small oxides, carbonyls, Cp compounds and three monofluorides), ωB97M-V is off by a mean of 0.22 eV (2.9%), which passes the limit of 5% that was set beforehand, as do its trends. It had no case like this one, so this counts as unchecked.", "On 36 measured adiabatic electron affinities of transition metals' compounds (mostly oxides and carbonyls, with only two halides), ωB97M-V is off by a mean of 0.20 eV (9.8%), which passes the limit of 12% that was set beforehand, as do its trends. It had no case like this one, so this counts as unchecked.", "On 14 measured vertical detachment energies (two thirds of them of metal halides' closed-shell anions), ωB97M-V is off by a mean of 0.13 eV (2.7%), but that is too few to judge. It gave no value for 1 more. Its mean signed error is -2.0%, and its largest is 0.22 eV. Its differences between related molecules are 17% off, and 5 of the 5 that are clearly not zero have the right sign. The other methods' mean errors are PBE0-D3(BJ) 11.1% on 14, r²SCAN-D4 15.0% on 14, B2GP-PLYP-D3(BJ) 5.4% on 14, CCSD(T) 1.2% on 14.", "On 16 measured thresholds of dissociative ionisation (of halomethanes, three hydrides and three carbonyls), ωB97M-V is off by a mean of 0.25 eV (2.1%), which passes the limit of 3% that was set beforehand, as do its trends. It had no case like this one, so this counts as unchecked.", "Vertical affinities and the other thresholds have no check of their own."], "check_of_the_search": "120 of these molecules, of up to 25 atoms, were drawn at random and calculated again from other starts, with twice the search. Of 63 main-group ones, 59 kept their ionisation energies and adiabatic affinity within 0.05 eV (about 0.5% of an ionisation energy), and in 1 a value changed by over 0.2 eV or only one search found the ion. Of 57 with a transition metal, 54 kept their ionisation energies and adiabatic affinity within 0.05 eV (about 0.5% of an ionisation energy), and in none a value changed by over 0.2 eV or only one search found the ion.", "check_in_a_second_code": "Psi4 1.11 repeated ωB97M-V's single points for 56 small molecules drawn at random, from its own first guess and with no search for the electronic state. Of 99 adiabatic ionisation energies and affinities, 88 agree within 0.02 eV (about 0.2% of an ionisation energy, or 1% of an affinity), and 9 differ by over 0.1 eV. In 8 of those Psi4's total energies are the higher, as they would be if it stopped in a higher state. The median difference is 0.3 meV. ", "doubts": ["One determinant may give only part of the spin–orbit lowering of the free Ru, so thresholds that produce it may be too high.", "One determinant may give only part of the spin–orbit lowering of the free Ru⁺, so thresholds that produce it may be too high.", "One determinant may give only part of the spin–orbit lowering of the free Ru⁻, so thresholds that produce it may be too high.", "Some of these results are doubtful; see the notes after them."], "ionisation": {"vertical_ionisation_energy": {"eV": {"ωB97M-V": 6.43, "PBE0-D3(BJ)": 6.36, "r²SCAN-D4": 6.36, "B2GP-PLYP-D3(BJ)": 6.5, "CCSD(T)": 6.55}, "agreement": "They agree on its sign, and span 0.19 eV (3% of ωB97M-V's).", "of_which_eV": {"spin–orbit": 0.0}}, "adiabatic_ionisation_energy": {"eV": {"ωB97M-V": 6.31, "PBE0-D3(BJ)": 6.29, "r²SCAN-D4": 6.3, "B2GP-PLYP-D3(BJ)": 6.43, "CCSD(T)": 6.47}, "agreement": "They agree on its sign, and span 0.18 eV (3% of ωB97M-V's).", "of_which_eV": {"zero-point": 0.03, "spin–orbit": 0.0}}, "the_ion's_relaxation_from_the_neutral's_structure_in_ωB97M-V_eV": -0.15, "the_orbital_that_is_emptied_in_ωB97M-V": {"percent_on": {"Ru 4d": 93}, "rms_radius_Å": 1.2, "without_that_electron_it_is_a": "doublet"}}, "attachment": {"vertical_electron_affinity": {"eV": {"ωB97M-V": 0.2, "PBE0-D3(BJ)": 0.35, "r²SCAN-D4": 0.43, "B2GP-PLYP-D3(BJ)": 0.31, "CCSD(T)": 0.41}, "agreement": "They agree on its sign, and span 0.23 eV (115% of ωB97M-V's).", "of_which_eV": {"spin–orbit": 0.0}}, "adiabatic_electron_affinity": {"eV": {"ωB97M-V": 0.24, "PBE0-D3(BJ)": 0.38, "r²SCAN-D4": 0.47, "B2GP-PLYP-D3(BJ)": 0.35, "CCSD(T)": 0.46}, "agreement": "They agree on its sign, and span 0.23 eV (96% of ωB97M-V's).", "of_which_eV": {"zero-point": 0.03, "spin–orbit": 0.0}}, "anion's_vertical_detachment_energy": {"eV": {"ωB97M-V": 0.21, "PBE0-D3(BJ)": 0.36, "r²SCAN-D4": 0.45, "B2GP-PLYP-D3(BJ)": 0.32, "CCSD(T)": 0.43}, "agreement": "They agree on its sign, and span 0.24 eV (114% of ωB97M-V's).", "of_which_eV": {"spin–orbit": 0.0}}, "the_ion's_relaxation_from_the_neutral's_structure_in_ωB97M-V_eV": -0.01, "the_extra_electron's_orbital_in_the_relaxed_anion_in_ωB97M-V": {"percent_on": {"Ru 5s": 67, "Ru 4d": 6, "beyond the free atoms' filled and partly filled shells": 20}, "rms_radius_Å": 2.9, "without_that_electron_it_is_a": "singlet"}}, "breaking": {"a_threshold_is": "The least energy that an electron has to bring, for two parts at rest in their lowest forms. An ion can appear later than that, since no barrier or rate of breaking is calculated, and attachment happens only at the molecule's resonances, which aren't calculated either. A negative threshold means that the step gives out energy. To break a bond into neutrals or an ion pair, an electron usually has to excite the molecule first, which can take several eV more than the energy given. Only the breaks that are listed were calculated, and another, such as one within a ligand or the loss of H2 or HX, may need less.", "breaks": [{"parts": [{"species": "Ru", "name": "ruthenium atom", "spins": {"Ru": "quintet", "Ru⁺": "quartet", "Ru⁻": "quartet"}, "in_ωB97M-V_eV": {"adiabatic ionisation energy": 6.88, "adiabatic electron affinity": 0.95}}, {"species": "1,3-C4H6", "name": "1,3-butadiene", "spins": {"1,3-C4H6": "singlet", "1,3-C4H6⁺": "doublet"}, "in_ωB97M-V_eV": {"adiabatic ionisation energy": 8.76}, "notes": ["No form of 1,3-C4H6⁻ was found that holds its electron and lies less than 1 eV above 1,3-C4H6, in ωB97X-D3(BJ) and without zero-point energy."]}], "thresholds": [{"bond dissociation energy at 0 K": "Ru(C4H6) → Ru + 1,3-C4H6", "eV": {"ωB97M-V": 2.31, "PBE0-D3(BJ)": 2.26, "r²SCAN-D4": 2.44, "B2GP-PLYP-D3(BJ)": 2.55, "CCSD(T)": 2.47}, "agreement": "They agree on its sign, and span 0.29 eV (13% of ωB97M-V's).", "of_which_eV": {"zero-point": -0.06, "spin–orbit": -0.03}}, {"dissociative ionisation": "e⁻ + Ru(C4H6) → Ru⁺ + 1,3-C4H6 + 2 e⁻", "eV": {"ωB97M-V": 9.19, "PBE0-D3(BJ)": 9.57, "r²SCAN-D4": 9.96, "B2GP-PLYP-D3(BJ)": 9.7, "CCSD(T)": 9.68}, "agreement": "They agree on its sign, and span 0.77 eV (8% of ωB97M-V's).", "of_which_eV": {"zero-point": -0.06, "spin–orbit": -0.18}, "dissociation_energy_of_Ru(C4H6)⁺_into_these_in_ωB97M-V_eV": 2.88}, {"dissociative ionisation": "e⁻ + Ru(C4H6) → Ru + 1,3-C4H6⁺ + 2 e⁻", "eV": {"ωB97M-V": 11.07, "PBE0-D3(BJ)": 10.94, "r²SCAN-D4": 11.06, "B2GP-PLYP-D3(BJ)": 11.35, "CCSD(T)": 11.5}, "agreement": "They agree on its sign, and span 0.56 eV (5% of ωB97M-V's).", "of_which_eV": {"zero-point": -0.08, "spin–orbit": -0.03}, "dissociation_energy_of_Ru(C4H6)⁺_into_these_in_ωB97M-V_eV": 4.76}, {"dissociative attachment": "e⁻ + Ru(C4H6) → Ru⁻ + 1,3-C4H6", "eV": {"ωB97M-V": 1.36, "PBE0-D3(BJ)": 1.49, "r²SCAN-D4": 1.6, "B2GP-PLYP-D3(BJ)": 1.69, "CCSD(T)": 1.44}, "agreement": "They agree on its sign, and span 0.33 eV (24% of ωB97M-V's).", "of_which_eV": {"zero-point": -0.06, "spin–orbit": -0.04}, "dissociation_energy_of_Ru(C4H6)⁻_into_these_in_ωB97M-V_eV": 1.61}, {"ion pair": "e⁻ + Ru(C4H6) → Ru⁻ + 1,3-C4H6⁺ + e⁻", "eV": {"ωB97M-V": 10.12, "PBE0-D3(BJ)": 10.17, "r²SCAN-D4": 10.22, "B2GP-PLYP-D3(BJ)": 10.49, "CCSD(T)": 10.47}, "agreement": "They agree on its sign, and span 0.37 eV (4% of ωB97M-V's).", "of_which_eV": {"zero-point": -0.08, "spin–orbit": -0.04}}]}], "notes": ["In ωB97M-V the lowest dissociative ionisation here is e⁻ + Ru(C4H6) → Ru⁺ + 1,3-C4H6 + 2 e⁻, at 9.19 eV. It's the lowest in the other methods too."]}, "structures": [{"species": "Ru(C4H6)", "spin": "singlet", "spins_relaxed": ["singlet", "triplet"], "electronic_energies_of_other_low_spins_over_this_one_eV": {"triplet": {"ωB97M-V": 0.44, "PBE0-D3(BJ)": 0.38, "r²SCAN-D4": 0.36, "B2GP-PLYP-D3(BJ)": 0.55}}, "in_ωB97X-D3(BJ)": {"parts": [{"part": "Ru", "count": 1, "Hirshfeld_charge_e": 0.34}, {"part": "C4H6", "count": 1, "distances_Å": {"Ru–C": [2.041, 2.042, 2.059, 2.059]}, "Hirshfeld_charge_e": -0.34}], "zero_point_energy_eV": 2.394, "atoms_Å": "Ru 0.000 0.000 0.000; C -1.831 0.624 -0.704; C -1.266 1.589 0.203; C 0.063 2.039 -0.066; C 0.724 1.490 -1.222; H -1.833 0.803 -1.777; H -2.737 0.125 -0.358; H -1.729 1.843 1.152; H 0.584 2.628 0.683; H 1.798 1.663 -1.278; H 0.243 1.507 -2.198"}}, {"species": "Ru(C4H6)⁺", "spin": "doublet", "⟨S²⟩_in_ωB97M-V": 0.76, "spins_relaxed": ["doublet", "quartet"], "starts_relaxed": {"by the learned potential": 22, "by DFT": 3}, "in_ωB97X-D3(BJ)": {"parts": [{"part": "Ru", "count": 1, "Hirshfeld_charge_e": 0.71, "Hirshfeld_spin": 1.02}, {"part": "C4H6", "count": 1, "distances_Å": {"Ru–C": [2.081, 2.081, 2.095, 2.095]}, "Hirshfeld_charge_e": 0.29, "Hirshfeld_spin": -0.02}], "zero_point_energy_eV": 2.428, "atoms_Å": "Ru 0.000 0.000 0.000; C -1.862 0.685 -0.628; C -1.277 1.644 0.235; C 0.053 2.094 -0.034; C 0.742 1.565 -1.153; H -1.787 0.772 -1.709; H -2.752 0.168 -0.280; H -1.711 1.861 1.206; H 0.582 2.637 0.743; H 1.817 1.712 -1.201; H 0.258 1.463 -2.122"}}, {"species": "Ru(C4H6)⁻", "spin": "doublet", "⟨S²⟩_in_ωB97M-V": 0.76, "spins_relaxed": ["doublet", "quartet"], "electronic_energies_of_other_low_spins_over_this_one_eV": {"quartet": {"ωB97M-V": 0.21, "PBE0-D3(BJ)": 0.19, "r²SCAN-D4": 0.15, "B2GP-PLYP-D3(BJ)": 0.47}}, "starts_relaxed": {"by the learned potential": 28, "by DFT": 6}, "in_ωB97X-D3(BJ)": {"parts": [{"part": "Ru", "count": 1, "Hirshfeld_charge_e": -0.32, "Hirshfeld_spin": 0.91}, {"part": "C4H6", "count": 1, "distances_Å": {"Ru–C": [2.059, 2.059, 2.061, 2.061]}, "Hirshfeld_charge_e": -0.68, "Hirshfeld_spin": 0.09}], "zero_point_energy_eV": 2.363, "atoms_Å": "Ru 0.000 0.000 0.000; C 0.953 0.365 1.791; C 0.996 1.534 0.945; C -0.249 1.998 0.430; C -1.425 1.251 0.808; H 1.914 -0.114 1.987; H 0.287 0.332 2.654; H 1.923 1.950 0.556; H -0.255 2.761 -0.345; H -2.328 1.467 0.234; H -1.638 1.049 1.859"}}], "notes_on_the_results": {"doubts": ["ωB97M-V is 0.49 eV from CCSD(T) for e⁻ + Ru(C4H6) → Ru⁺ + 1,3-C4H6 + 2 e⁻ (and over 0.35 eV for 2 more thresholds), so the main value is unsure.", "CCSD(T) is unsure, since its triples move it by 0.91 eV for e⁻ + Ru(C4H6) → Ru⁺ + 1,3-C4H6 + 2 e⁻ (and over 0.6 eV for 3 more thresholds)."]}, "run_times": ["ωB97X-D3(BJ) relaxations of a neutral species, with its vibrations, and its single points in four functionals and with spin–orbit coupling, and its ions at that structure, its Hartree–Fock orbitals and its dipole in small fields, in PySCF (11 atoms): 632 s on 8 vCPUs (Intel Xeon).", "CCSD(T) in a quadruple-zeta basis, in PySCF, 6 runs (11 atoms): 197 to 1,542 s each on 16 vCPUs (AMD EPYC).", "search over the ions' shapes, conformers and spins, with the learned potential OrbMol-v2, 2 runs (10 to 11 atoms): 44 to 75 s each on 4 vCPUs (AMD EPYC).", "ωB97X-D3(BJ) relaxations of a cation, with its vibrations, and its single points in four functionals and with spin–orbit coupling, in PySCF (11 atoms): 621 s on 8 vCPUs (AMD EPYC).", "ωB97X-D3(BJ) relaxations of an anion, with its vibrations, and its single points in four functionals and with spin–orbit coupling, in PySCF (11 atoms): 1,250 s on 8 vCPUs (AMD EPYC).", "ωB97X-D3(BJ) relaxations of a neutral species, with its vibrations, and its single points in four functionals and with spin–orbit coupling, and its ions at that structure, its Hartree–Fock orbitals and its dipole in small fields, in PySCF, 2 runs (1 to 10 atoms): 207 to 232 s each on 4 vCPUs (AMD EPYC).", "CCSD(T) in a quadruple-zeta basis, in PySCF, 3 runs (1 atoms): 30 to 47 s each on 4 vCPUs (AMD EPYC).", "ωB97X-D3(BJ) relaxations of a cation, with its vibrations, and its single points in four functionals and with spin–orbit coupling, in PySCF, 2 runs (1 to 10 atoms): 106 to 285 s each on 4 vCPUs (AMD EPYC).", "ωB97X-D3(BJ) relaxations of an anion, with its vibrations, and its single points in four functionals and with spin–orbit coupling, in PySCF (1 atoms): 84 s on 4 vCPUs (AMD EPYC).", "CCSD(T) in a quadruple-zeta basis, in PySCF, 2 runs (10 atoms): 155 to 211 s each on 8 vCPUs (AMD EPYC).", "ωB97X-D3(BJ) relaxations of an anion, in PySCF (10 atoms): 63 s on 4 vCPUs (AMD EPYC)."]}